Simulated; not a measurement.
{"formula": "ZrW2O8", "space_group": "P2_13", "property": "relaxed structure and ground state", "method": {"name": "r²SCAN", "program": "dft", "spin_orbit_shift_from": {"band gap": "r²SCAN+SOC", "formation energy": "r²SCAN+SOC"}, "in_general": "The crystal is relaxed with density functional theory in a plane-wave PAW code, using r²SCAN, a meta-GGA functional, with spin. DFT starts from a learned potential's guess (PET-MAD or PET-OMat) where that lies near the starting structure, and from the starting structure too where the guess goes far. A few collinear magnetic orders are tried wherever a moment survives, and the relaxation keeps the starting symmetry unless such an order lowers it. All this is at 0 K, for perfectly ordered crystals, without zero-point energy, spin–orbit coupling, a Hubbard U or long-range dispersion forces."}, "values": {"volume_Å3_per_atom": 17.75, "density_g_per_cm3": 4.99, "formation_energy_eV_per_atom": -2.656, "cohesive_energy_eV_per_atom": 6.69, "band_gap_eV": 4.16, "least_direct_gap_eV": 4.24, "formation_energy_with_spin_orbit_eV_per_atom": -2.646, "band_gap_with_spin_orbit_eV": 4.12, "magnetic_order": "none"}, "structure": {"cell": {"a": 9.21}, "sites": [["Zr", "4a", 0.2516, 0.2516, 0.2516], ["W", "4a", 0.5914, 0.5914, 0.5914], ["W", "4a", 0.8497, 0.8497, 0.8497], ["O", "4a", 0.484, 0.484, 0.484], ["O", "4a", 0.7409, 0.7409, 0.7409], ["O", "12b", 0.036, 0.8064, 0.8166], ["O", "12b", 0.0442, 0.3036, 0.188]], "relaxed_in": "r²SCAN", "starting_structure": "a measured one from the Crystallography Open Database", "before_relaxation": {"space_group": "P2_13", "cell": {"a": 9.155}, "sites": [["Zr", "4a", 0.2515, 0.2515, 0.2515], ["W", "4a", 0.5913, 0.5913, 0.5913], ["W", "4a", 0.8509, 0.8509, 0.8509], ["O", "4a", 0.4833, 0.4833, 0.4833], ["O", "4a", 0.7414, 0.7414, 0.7414], ["O", "12b", 0.0381, 0.8058, 0.82], ["O", "12b", 0.0427, 0.3026, 0.1883]]}}, "measured": ["Measured at an unlisted temperature: a = 9.155 Å (Acta Crystallographica C 51, 2210, 1995; COD 1000396). The relaxed volume is 1.8% larger. In the measured cell, the relaxed fractional coordinates put every atom within 0.04 Å of its measured place."], "notes_on_the_results": {"notes": ["Relaxed ZrW₂O₈: space group P2_13, 44 atoms in the primitive cell, 17.75 Å³ per atom, 4.99 g/cm³", "Neighbours: Zr has 6 O (3 at 2.05 and 3 at 2.11 Å) [ZrO₆ octahedron]. W1 has 5 O (1 at 1.71, 3 at 1.81 and 1 at 2.39 Å). W2 has 4 O (1 at 1.73 and 3 at 1.79 Å) [WO₄ tetrahedron]. O1 has 1 W at 1.71 Å. O2 has 2 W at 1.73 and 2.39 Å (180° apart). O3 and O4 have 1 W at 1.79 to 1.81 Å and 1 Zr at 2.05 to 2.11 Å (W–O–Zr 155 to 173°). The shortest Zr–W distance is 3.77 Å.", "Formation energy: −2.656 eV per atom, from ω-Zr (space group P6/mmm, lower in r²SCAN than its usual form), bcc W (space group Im-3m) and O₂ molecules.", "Magnetism: no moments survive from a start with parallel spins.", "Band gap (r²SCAN): 4.16 eV, indirect, from R to a point near k = (0.43, 0, 0). The least direct gap is 4.24 eV, at a point near k = (0.43, 0, 0). Here k is in the reciprocal axes of the conventional cell.", "Band gap in r²SCAN, with spin–orbit coupling: 4.12 eV, against 4.16 eV without it. With it the least direct gap is 4.20 eV.", "In r²SCAN the coupling raises the formation energy by 0.010 eV per atom, to −2.646."]}, "run_times": {"this_calculation": ["The learned potential PET-MAD, first guess at the structure, which DFT may not use (44 atoms): 13 s on 4 vCPUs (Intel Xeon).", "r²SCAN single point, 3 runs (44 atoms): from 20 s (3×3×3 k-mesh) to 2.1 min (3×3×3 k-mesh, spin-polarised) on 4 vCPUs, summing to 3.4 min.", "r²SCAN relaxation (44 atoms, 3×3×3 k-mesh, 6 steps): 35 s on 4 vCPUs (AMD EPYC 9R45).", "r²SCAN single point with band energies, 3 runs (44 atoms, 3×3×3 k-mesh): from 83 s (bands at 34 k-points) to 2.4 min (bands at 23 k-points) on 4 vCPUs (Intel Xeon 6975P-C), summing to 6.0 min.", "r²SCAN+SOC single point with band energies, 2 runs (44 atoms, 3×3×3 k-mesh, bands at 12 k-points): 4 s each on one H100 GPU.", "Together these used 41 vCPU-minutes and 9 s of an H100."]}}